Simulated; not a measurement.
{"formula": "KBiHgF6", "space_group": "P-31c", "property": "Bader charges", "method": {"name": "r²SCAN, with Bader's analysis of the density", "program": "our DFT code", "known_error": "In our tests on over 100 crystals, our DFT code's and VASP's mean charges of an element differed by 0.01 e in the median, and by about 0.3 e at most, in perchlorates, where our DFT code's match a calculation with all the electrons."}, "notes": ["A Bader charge is not an oxidation state: in a salt it's usually smaller, and in an alloy it also counts how the atoms share the space.", "Our own script averages the atoms' charges, and gives any maximum of the density on a bond between two like atoms of a non-metal or metalloid to those atoms.", "The values leave out spin–orbit coupling."], "caution": "The crystal's structure or ground state is in some doubt; see the notes after the results.", "values": {"mean_charges_e": {"K": 0.91, "Bi": 2.24, "Hg": 1.32, "F": -0.75}, "mean_basin_volumes_Å3": {"K": 20.8, "Bi": 18.4, "Hg": 19.6, "F": 18.2}}, "structure": {"cell": {"a": 6.255, "c": 10.139}, "sites": [["K", "2b", 0, 0, 0], ["Bi", "2c", "1/3", "2/3", 0.25], ["Hg", "2d", "2/3", "1/3", 0.25], ["F", "12i", 0.0057, 0.3666, 0.1385]], "relaxed_in": "r²SCAN", "starting_structure": "a calculated one from the Alexandria database"}, "ground_state": {"method": "r²SCAN", "program": "our DFT code", "energy_above_hull_meV_per_atom": 91, "magnetic_order": "none"}, "notes_on_the_results": {"notes": ["The basins leave out 2% of the cell, where the density is under 0.001 electrons per bohr³.", "The remaining notes are on the crystal's structure and ground state.", "Spin–orbit coupling narrows the gap in r²SCAN little, if at all. In our tests on such compounds of Pb, Bi or Po, that gap was typically 20 to 30% narrower than HSE06's, which may itself be too wide."]}, "run_times": {"this_property": ["Our DFT code, r²SCAN single point with Bader charges (18 atoms, 144 k-points): 36 s on 4 vCPUs (Intel Xeon)."]}}